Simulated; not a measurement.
{"defect": "a dangling bond on Si, backed by two Si and one O", "passivant": "H", "place": "0.8 Å into the Si₀.₇₅Ge₀.₂₅ from interface 2, strained Si₀.₇₅Ge₀.₂₅(001) under SiO₂", "stack": "SiO₂ on strained Si₀.₇₅Ge₀.₂₅(001)", "series": ["one dangling bond's passivants (at H111, a dangling bond on Si, backed by two Si and one O) in a stack of SiO₂ on strained Si₀.₇₅Ge₀.₂₅(001), by the passivant", "H on the dangling bonds in a stack of SiO₂ on strained Si₀.₇₅Ge₀.₂₅(001)", "H, at the dangling bond that H111 leaves in a stack of SiO₂ on Si(001) (model 3), and in stacks of the same bonding, by the channel's share of Ge"], "model": "The clean cell has 208 atoms and is 10.9 × 10.9 Å in the plane. It repeats 18 Å of Si₀.₇₅Ge₀.₂₅ and 12 Å of amorphous SiO₂, with no vacuum. In the plane the Si₀.₇₅Ge₀.₂₅ has r²SCAN's lattice constant of Si (a = 5.444 Å). The alloy is ordered, but its atoms that bond to the film's anions are all Si, and so are those that bear H. Its band edges are those of a 16-atom cell of another order, which in r²SCAN lay within 0.06 eV (about 10% of the gap) of the mean of six random 64-atom ones. The film is one small, fully bonded network of about 2.2 g/cm³, which stands in for the glass. The channel's atoms with one, two and three bonds to O number 2, 5 and 2 at interface 1, and 2, 5 and 0 at interface 2. The cell has the bonds of a model of SiO₂ on Si(001). That is one of 48 networks that were annealed by switching bonds under a model of springs, with six H atoms on chosen sorts of site. The learned potential PET-MAD relaxed the lowest, and r²SCAN chose among eight for a low energy, a clean gap, a small field in the channel and a usual density. The cell was aged until 47 anneals and pushes with PET-MAD proposed nothing that r²SCAN put 0.01 eV lower. r²SCAN then relaxed its atoms and its period. A real interface has many local structures, and this is only one. The disorder of so small a cell leaves a built-in field of about 0.5 V/nm in the film, in HSE06, which shifts its levels with depth. The alloy's order has two planes of pure Si and two of half Ge in turn, which a trend with depth will follow. The three planes beside interface 2 have no Ge.", "method": "Plane-wave PAW DFT in our DFT code, with waves that fade out about a cutoff of 510 eV and end at 561, the one k-point (¼, ¼, ¼) and 0.01 eV of Gaussian smearing. The meta-GGA r²SCAN and the screened hybrid HSE06 each relaxed all the atoms, at a fixed lattice. The learned potential PET-MAD, which knows no charge, relaxed 11 starts of the bare defect and 13 with the passivant, and proposed their forms. Rough neutral single points, and then the relaxed states' orbitals, suggested which charges could be stable with the Fermi level between about -1.6 and 2.5 eV on HSE06's scale below. No charge past ±4 was tried, nor past ±2 in a cell that differs from the clean one only by an O atom or an added H. r²SCAN relaxed the likeliest forms, and any that were built by rule, with the charge +1, 0 or −1 when bare and 0 with the passivant. In each charge that the passivated one held, it also relaxed any new form among the lowest two that another learned potential found from those forms and 32 or more distortions. HSE06 relaxed the lowest of them, and further starts. Each charge's lowest state was then solved again with a free spin and a search for lower electronic states. A charge counts only if it stays at the defect, and its periodic images are removed by this study's own solution of Komsa and Pasquarello's model for layered dielectrics. The single points are only of the charges that HSE06 holds. So small a cell can't show a shallow level. A layer's band edges are calculated apart, in the same functional on a k-mesh, and lined up by the potential at its inner atoms. They are the bulk material's, and lack a thin layer's confinement, though a monolayer's are those of the lone sheet. A crystal's have r²SCAN's shift from spin–orbit coupling, which nothing else has, and a glass's lie in the tails of its bands. No energy has vibrations or temperature.", "known_errors": "Against 10 measured activation energies of H₂'s reaction with dangling bonds and of the H's loss, with zero-point terms, HSE06 was 0.35 eV off on average (16% of their size). That missed our marks, but beat predicting no change between like cases. The others' mean misses were: HISS 0.36 eV (17%), r²SCAN 0.39 eV (18%). At the Si and Ge of a channel, its barriers counted from H₂ in the gas were on average 0.33 eV too low (21%), and its energies to free an H atom 0.48 eV too high (18%). Some of the measured barriers count from H₂ dissolved in the oxide, which could move that first error by 0.1 eV (6%) either way. Those are all in Si, SiGe, SiC or SiO₂, and no other material's, passivant's or step's energy was checked. r²SCAN's anharmonic X–H stretches were on average 2.6% from 12 measured ones, some of them on free surfaces. That failed our check, as it did no better between like cases than predicting no change. Against 10 measured levels of dangling bonds at Si and SiC under SiO₂, HSE06 was 0.58 eV off on average (28% of the gap). That failed our check, as it did no better between like cases than predicting no change. On Si its +1/0 levels were on average 0.31 eV too low (28%), and its 0/−1 levels 0.13 eV too high (12%). On SiC those of a C adatom over a second-layer C, which may not be the measured centre, were 2.01 eV too high (62%). Against 46 measured levels of main-group defects in bulk crystals, placed in the middle of such stacks' channels, HSE06 gave a value for 43, and was 0.13 eV off on average (7% of the gap). That missed our marks, but beat predicting no change between like cases. Against 24 measured levels of transition metals placed likewise, HSE06 was 0.18 eV off on average (13% of the gap). That passed our check. Against 9 measured levels in insulators, which are less surely assigned, HSE06 gave a value for 7, and was 0.54 eV off on average (8% of the insulator's calculated gap), mostly too low. That missed our marks, but beat predicting no change between like cases. Against 36 measured valence offsets at insulators, HSE06 was 0.73 eV off on average (36% of their size), mostly too low. That missed our marks, but beat predicting no change between like cases. HSE06's isotropic hyperfine couplings were a median of 22% from 9 measured ones. That missed our marks, but beat predicting no change between like cases. A 4×4 k-mesh moved r²SCAN's formation energies of seven defects by up to 0.03 eV (about 1%) in a stack on Si that is 12 Å wide, and a Si vacancy's by 0.18 eV (about 5%) in one of 11 Å. The search for forms had one round unless the method says two, and it can miss a lower one, above all in a glass. After one round, a harder search put some charge over 0.1 eV lower in r²SCAN in 18 of 70 random defects, by 0.55 eV on average (19% of those formation energies) and up to 1.3. After two, a third round did so in 8 of 50 others, by 0.47 eV on average (23% of those formation energies) and up to 1.0. A state with fewer than two unpaired electrons had our DFT code's light search for lower electronic states, and its standard one lowered none of 180 such states. In 139 defects, VASP's r²SCAN levels on the same structures differed by 0.02 eV on average (0.8% of the first layer's HSE06 gap). In 73 cases drawn at random, a wider search from another seed found a passivated form over 0.1 eV lower in r²SCAN for 21, by up to 3.44 eV (74% of its binding energy). In 69 cases, VASP's r²SCAN binding energy on the same structures differed by 0.03 eV on average (0.5%).", "notes": ["The passivated site is the clean stack's own, which was built round this H.", "In each charge the search preferred forms in which the passivant stays as a cap on that atom. One with other bonds can be lower.", "The lone interstitial: In HSE06's charge +1 it brings the new bonds Si55–H209 and Ge61–H209. In HSE06's charge −1 it brings the new bond Si64–H209.", "Bare: At a level outside the gap of Si₀.₇₅Ge₀.₂₅, one of the two charges would in time give its carrier to those bands. It stays at the defect here, since this thin cell's gap is wider or its own atoms hold it.", "With the passivant: No other charge was run, as no form had an orbital at the defect that could take one in that range. This cell can't show a shallow level."], "conventions": "Edges, levels and orbitals count from each functional's own valence edge of Si₀.₇₅Ge₀.₂₅, where that layer comes nearest to the bare defect, though a lone interstitial inside that layer counts from the edge at its own place. A built-in field makes that edge vary with depth, which moves any energy that changes the charge. A binding energy is what it takes to remove the passivant, and a reaction energy is negative where passivation gives energy off. An energy at an edge or at mid-gap has the Fermi level there in Si₀.₇₅Ge₀.₂₅, and each defect in its lowest held charge. Atoms keep their numbers in the clean stack, added ones follow those, and z runs across the layers. Each near atom is at its periodic image nearest the defect, so a bond may cross the cell's edge. An IAO charge is an atom's charge in our DFT code's intrinsic atomic orbitals.", "band_edges_eV": {"HSE06": {"Si₀.₇₅Ge₀.₂₅": {"valence": 0.0, "conduction": 0.91}, "amorphous SiO₂": {"valence": -4.39, "conduction": 3.08}}, "HISS": {"Si₀.₇₅Ge₀.₂₅": {"valence": 0.0, "conduction": 1.17}, "amorphous SiO₂": {"valence": -4.91, "conduction": 3.64}}, "TASK": {"Si₀.₇₅Ge₀.₂₅": {"valence": 0.0, "conduction": 0.84}, "amorphous SiO₂": {"valence": -4.13, "conduction": 4.37}}, "r²SCAN": {"Si₀.₇₅Ge₀.₂₅": {"valence": 0.0, "conduction": 0.57}, "amorphous SiO₂": {"valence": -3.77, "conduction": 2.59}}, "G₀W₀ from HSE06, in the bulk crystal, on HSE06's scale, with no like correction to the defect's levels": {"known_error": "G₀W₀'s edges aren't shown to be better than the hybrids'. It has no vertex terms or vibrations, its gap of Si is 1.41 eV, or 26% over the 1.12 measured at room temperature, and a start from r²SCAN made seven crystals' gaps 6 to 15% narrower.", "Si₀.₇₅Ge₀.₂₅": {"valence": -0.55, "conduction": 0.63}}}, "binding_energy_eV": {"against a free H atom": {"with both in charge 0": {"HSE06": 3.33, "HISS": 3.39, "r²SCAN": 3.36}, "at the valence edge": {"HSE06": 3.02, "HISS": 2.97, "r²SCAN": 3.3}, "at mid-gap": {"HSE06": 3.33, "HISS": 3.39, "r²SCAN": 3.36}, "at the conduction edge": {"HSE06": 3.33, "HISS": 3.39, "r²SCAN": 3.36}}, "against interstitial H, as found at one place 8.3 Å into the Si₀.₇₅Ge₀.₂₅": {"at the valence edge, where HSE06 gives that the charge +1": {"HSE06": 1.86, "r²SCAN": 2.25}, "at mid-gap, where HSE06 gives that the charge −1": {"HSE06": 2.62, "r²SCAN": 2.52}, "at the conduction edge, where HSE06 gives that the charge −1": {"HSE06": 2.17, "r²SCAN": 2.24}}}, "reaction_energy_at_mid-gap_eV": {"exchanging atoms with H₂ molecules": {"HSE06": -1.06, "HISS": -1.13, "r²SCAN": -1.03}}, "effect on the gap of Si₀.₇₅Ge₀.₂₅": {"bare, it has a deep level in the gap; with the passivant, it is neutral across the gap": ["HSE06", "HISS", "r²SCAN"]}, "lowest_held_charges_as_the_Fermi_level_rises_through_that_gap": {"bare": {"HSE06": ["+1", "0"], "HISS": ["+1", "0"], "TASK": ["+1", "0"], "r²SCAN": ["+1", "0"]}, "passivated": {"HSE06": ["0"], "HISS": ["0"], "r²SCAN": ["0"]}}, "charge_transition_levels_eV": {"bare": {"+1/0": {"HSE06": 0.31, "HISS": 0.42, "TASK": 0.11, "r²SCAN": 0.06}, "0/−1": {"HSE06": 1.05, "HISS": 1.46, "TASK": 1.04, "r²SCAN": 0.9}}, "passivated": "No deep level was found."}, "agreement_of_the_functionals": {"spread_of_the_binding_energy_at_mid-gap": "0.06 eV, or 2% of HSE06's binding energy", "all_give_the_reaction_with_the_elements_one_sign": true, "all_give_one_effect_on_the_gap": true}, "bare_at_mid-gap_in_HSE06": [{"charge": "0", "net_spin_moment_mu_B": 1, "atoms": [{"atom": "Si1", "bonds_angstrom": {"O154": 1.634, "Si10": 2.321, "Si9": 2.327}, "bond_angles_degrees": [109.9, 110.3, 117.2], "iao_charge": 0.55, "iao_charge_in_the_clean_stack": 0.69}], "largest_move_of_a_host_atom_angstrom": {"within 5 Å": 0.39, "beyond": 0.07}, "hirshfeld_spins": {"Si1": 0.53}, "hyperfine_couplings_MHz": [{"atom": "Si1", "isotope": "Si-29", "isotropic": -474.5, "principal_values": [-604.9, -411.6, -407.0]}, {"atom": "Si22", "isotope": "Si-29", "isotropic": -43.3, "principal_values": [-53.4, -39.0, -37.5]}, {"atom": "O187", "isotope": "O-17", "isotropic": -42.9, "principal_values": [-51.1, -38.8, -38.7]}, {"atom": "Si9", "isotope": "Si-29", "isotropic": -32.5, "principal_values": [-42.6, -29.0, -25.9]}], "localised_orbitals": [{"eV": -0.06, "spin": "up", "filling": 1.0, "share_on_the_near_atoms": 0.81, "largest_shares": {"Si1": 0.41, "Si9": 0.08, "Si10": 0.07, "O154": 0.06}}], "included_correction_for_periodic_images_eV": 0.0}], "passivated_in_HSE06": [{"charge": "0", "net_spin_moment_mu_B": 0, "atoms": [{"atom": "Si1", "bonds_angstrom": {"H111": 1.463, "O154": 1.637, "Si9": 2.332, "Si10": 2.345}, "bond_angles_degrees": [104.0, 106.2, 106.2, 108.1, 116.0, 116.7], "iao_charge": 0.69, "iao_charge_in_the_clean_stack": 0.69}, {"atom": "H111", "bonds_angstrom": {"Si1": 1.463}, "iao_charge": -0.11, "iao_charge_in_the_clean_stack": -0.11}], "distances_across_the_defect_angstrom": {"Si1–H111": 1.46}, "largest_move_of_a_host_atom_angstrom": {"within 5 Å": 0.01, "beyond": 0.02}, "included_correction_for_periodic_images_eV": 0.0, "near_atoms_angstrom": {"Si1": [-0.28, -0.48, 0.48], "H111": [0.28, 0.48, -0.48], "O154": [-1.13, -1.56, -0.4], "Si9": [-1.51, 0.86, 1.94], "O187": [2.31, 1.22, -0.64], "Si10": [1.26, -1.72, 1.75], "O178": [1.02, 0.71, -2.9], "Si129": [-1.97, -2.04, -1.69], "O156": [-2.08, 2.55, -0.61], "Si133": [2.47, 0.91, -2.22], "O189": [-2.65, -0.73, -2.39], "Si6": [-3.01, 2.03, 0.62], "Si2": [2.85, 2.38, 0.4], "O207": [-0.48, 2.86, -2.66], "Si142": [-0.07, 1.65, -3.63], "O202": [3.26, -0.47, -2.48], "Si139": [-1.52, 3.61, -1.68], "Si22": [-2.84, -0.47, 3.29], "Si19": [-0.09, -3.09, 3.12]}}], "hydrogen's_vibrations_in_r²SCAN": {"charge": "0", "stretches_with_only_that_bond's_atoms_moving_per_cm": [{"bond": "Si1–H111", "length_angstrom": 1.465, "with_H": {"harmonic": 2342, "anharmonic_fundamental": 2285}, "with_D": {"harmonic": 1685, "anharmonic_fundamental": 1655}}], "harmonic_modes_of_its_H_with_all_other_atoms_held_per_cm": [652, 778, 2309], "their_zero_point_energy_eV": {"H": 0.232, "D": 0.164}}, "run_times": ["r²SCAN relaxation in our DFT code, 37 runs (207 to 209 atoms): 37 to 507 s each on 16 vCPUs (AMD EPYC, AMD EPYC 9755, AMD EPYC 9R45, Intel Xeon, Intel Xeon 6975P-C, Intel Xeon Platinum 8488C).", "search of the defect's forms with the learned potential PET-MAD, 4 runs (207 to 209 atoms): 125 to 376 s each on 16 vCPUs (AMD EPYC, Intel Xeon).", "r²SCAN single point with a search for lower states in our DFT code, 8 runs (207 to 209 atoms): 79 to 239 s each on 16 vCPUs (AMD EPYC, AMD EPYC 9R45, Intel Xeon 6975P-C).", "r²SCAN rough single points on the proposed forms in our DFT code, 9 runs (207 to 209 atoms): 13 to 177 s each on 16 vCPUs (AMD EPYC, AMD EPYC 9755, Intel Xeon, Intel Xeon 6975P-C).", "HSE06 relaxation in our DFT code, 11 runs (207 to 209 atoms): 206 to 1,357 s each on 16 vCPUs (AMD EPYC, AMD EPYC 9755, AMD EPYC 9R45, Intel Xeon, Intel Xeon 6975P-C).", "HSE06 single point with a search for lower states in our DFT code, 2 runs (208 atoms): 34 s each on one H100.", "HSE06 relaxation in our DFT code, 2 runs (207 to 208 atoms): 16 to 24 s each on one H200.", "HSE06 single point with a search for lower states in our DFT code, 3 runs (207 atoms): 31 to 36 s each on one H200.", "HISS single point with a search for lower states in our DFT code, 5 runs (207 to 208 atoms): 46 to 58 s each on one H200.", "TASK single point with a search for lower states in our DFT code, 4 runs (207 to 208 atoms): 87 to 117 s each on 16 vCPUs (AMD EPYC).", "relaxations with a learned potential, and not DFT, 7 runs (208 to 209 atoms): 7 to 10 s each on one shared H100.", "r²SCAN displacements of hydrogen in our DFT code (208 atoms): 225 s on 16 vCPUs (AMD EPYC).", "HSE06 single point with a search for lower states in our DFT code, 3 runs (209 atoms): 539 to 1,024 s each on 32 vCPUs (AMD EPYC 9755, Intel Xeon)."]}